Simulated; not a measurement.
{"step": "Si2* → 2 Si*", "face": "θ-CuAl₂(001)", "about": "Part of a survey of atoms and small clusters of C, B, Si and P, some with N or O, which a precursor or co-reactant might leave in the thermal atomic layer deposition of CuAl2 on itself. The slab was cut from the crystal at rev-vdW-DF2's lattice (a = 6.044, c = 4.870 Å), and is 7.1 Å thick, with its lowest 55% of atoms held and Al outermost. In rev-vdW-DF2 it had the lowest surface energy of 29 endings of 9 low-index faces that aren't polar, each in its smallest cell, at chemical potentials midway between those of the film's equilibria with its two neighbouring solids. In rev-vdW-DF2's tests of this slab with Cl, CO and an adatom, a finer k-mesh than the energies' moved an energy of adsorption by up to 0.07 eV (5.8%), a wider cell (where the site was the same) by 0.02 eV (1.8%), and more held layers by 0.10 eV (8.0%), where the percentages are of those energies' mean size. The film is taken to be this form of the crystal, though it may grow in another, or be amorphous.", "method": "Plane-wave PAW DFT in our DFT code. rev-vdW-DF2 made the structures and vibrations, from starts that learned potentials proposed, and r²SCAN+rVV10, optB88-vdW and RPBE are single points on those structures. optB88-vdW is close kin to rev-vdW-DF2, so their agreement shows little, and RPBE has no dispersion, so it binds large fragments too weakly. A star marks what is adsorbed. Each fragment is alone in its cell on a clean face, where a film that grows is crowded and rough. Energies are electronic, with no zero-point energy unless they say so. The slab is Al64Cu24, with its lowest 48 atoms held, in a cell of 1.46 nm² by 22.5 Å, with a dipole correction. Its k-mesh is 3×3 for structures and 3×3 for energies, which are extrapolated from a Gaussian smearing of 0.2 eV. Each energy had a search for lower electronic states. rev-vdW-DF2's also tested for a magnet, and the other methods have spin only where it found one. Wavenumbers are with the slab held still, so by the reduced mass the stretch of a bond to one of its atoms is too low, by up to about half where that atom is much the lighter. Reactants and products are each at their lowest found, and apart, from runs that aren't among those timed here. Atoms count as bonded within 1.22 times the sum of their covalent radii plus 0.1 Å, and hollows of different stacking aren't told apart.", "search": "The learned potential PET-MAD began 18 scans and 40 guesses with the bonds half made, and refined the lowest, which it also tried at 24 other places. Another learned potential climbed from 32 copies of the lowest tops. DFT tried 2 of the lowest paths, and a lower one may exist. Moves between sites and conformers are taken to be faster than the step. One calculator jumped between all these structures, which is the likely cause of any warning on its trajectory's energy.", "known_errors": ["Against 15 barriers of small molecules on Ru, Rh, Ir and NiAl, derived from measurements (three are those of functionals that match molecular beams, one of them RPBE), the mean absolute error was 0.41 eV (46% of the mean size) in rev-vdW-DF2, 0.50 (55%) in r²SCAN+rVV10, 0.35 (39%) in optB88-vdW and 0.16 (18%) in RPBE. On average rev-vdW-DF2 put the 7 from the gas 0.56 eV (77%) too low, the 5 splittings on the surface 0.29 eV (31%) too low and the 3 recombinations 0.28 eV (22%) too high. In rev-vdW-DF2, 29 differences between them of over 0.2 eV (0.87 on average) were 58% off, and 86% had the right sign. So rev-vdW-DF2 missed our pass mark (0.2 eV and 25%, with differences under 50% off and 85% right in sign). RPBE met it. Trends between faces are barely tested. No measured case had a halogen, a precursor or a large ligand, or was on Mo or a silicide.", "No measured case had B, Si, P, a bare cluster or a C–C scission, and the error in an energy of formation grows with each atom.", "A random 162 steps were searched again on PET-MAD alone, about three times as hard and from another seed. In rev-vdW-DF2 its top was over 0.1 eV lower (about 14% of a typical barrier) in 24, and that much higher in 11. Only 10 of the lower ones were converged saddles that lead to the products, and those were at most 0.5 eV lower.", "As a test of the program alone, VASP made r²SCAN+rVV10 single points on the same structures for 1099 steps of smaller fragments without spin. Its barriers differed from our DFT code's by a mean 0.004 eV (0.6% of their mean size), and by at most 0.03."], "outcome": "In DFT a rough band between a minimum of the reactants and one of the products showed no saddle above both, so the top is the highest minimum on it.", "top_above_the_reactants_eV": {"rev-vdW-DF2": 0.18, "r²SCAN+rVV10": 0.27, "optB88-vdW": 0.15, "RPBE": 0.19, "range": "0.12 eV, 61% of their mean size (0.12 eV without RPBE)"}, "reaction_energy_eV": {"rev-vdW-DF2": -0.65, "r²SCAN+rVV10": -0.67, "optB88-vdW": -0.64, "RPBE": -0.64, "range": "0.03 eV, 5% of their mean size (0.03 eV without RPBE)", "signs": "agree"}, "rates": {"about": "By transition-state theory, at kT/h over the highest in free energy of the top and the two sides, with no tunnelling, diffusion or count of equivalent paths. Where two fragments meet, a constant is per site, and is to be multiplied by both coverages. The adsorbate's atoms vibrate harmonically on a rigid slab, with imaginary modes and those under 50 cm⁻¹ raised to that, which understates the entropy of what is loosely bound.", "°C": [200, 300, 400], "forward": {"rev-vdW-DF2_zero_point_change_to_the_top_eV": -0.01, "rev-vdW-DF2_prefactor_over_the_top_at_300_°C_per_s": "2.3e+13", "log10_rate_constant_per_s": {"rev-vdW-DF2": [11.5, 11.9, 12.2], "r²SCAN+rVV10": [10.4, 11.0, 11.5], "optB88-vdW": [11.8, 12.1, 12.4], "RPBE": [11.3, 11.7, 12.0], "range": [1.4, 1.1, 0.9], "range_without_RPBE": [1.4, 1.1, 0.9]}}, "backward": {"rev-vdW-DF2_zero_point_change_to_the_top_eV": -0.01, "rev-vdW-DF2_prefactor_over_the_top_at_300_°C_per_s": "3.3e+13", "log10_rate_constant_per_s": {"rev-vdW-DF2": [4.7, 6.3, 7.5], "r²SCAN+rVV10": [3.5, 5.3, 6.6], "optB88-vdW": [5.1, 6.7, 7.8], "RPBE": [4.6, 6.3, 7.4], "range": [1.6, 1.4, 1.2], "range_without_RPBE": [1.6, 1.4, 1.2]}}}, "in_rev-vdW-DF2": {"apart": {"Si2*": "Si to 3 Al; Si to 4 Al and 1 Cu", "Si*": "Si to 4 Al and 1 Cu"}, "along_the_path": {"before": {"eV_against_the_top_on_the_structures_mesh": 0.0, "parting_Si1–Si2_Å": 2.98, "bonded": "Si to 3 Al; Si to 4 Al and 1 Cu"}, "top": {"eV_against_the_top_on_the_structures_mesh": 0.0, "parting_Si1–Si2_Å": 2.98, "bonded": "Si to 3 Al; Si to 4 Al and 1 Cu"}, "after": {"eV_against_the_top_on_the_structures_mesh": -0.06, "parting_Si1–Si2_Å": 3.76, "bonded": "Si to 3 Al; Si to 4 Al and 1 Cu"}}, "at_the_top": {"bonds_to_the_slab_Å": {"Si1–Al(s)": [2.47, 2.47, 2.65], "Si2–Cu(s)": [2.48], "Si2–Al(s)": [2.56, 2.6, 2.63, 2.74]}, "bader_charge_e": -2.18, "bader_charges_e": {"Si1": -1.22, "Si2": -0.96}, "work_function_eV": {"clean": 4.06, "with_it": 4.43}, "d_band_centre_of_the_bonded_atoms_when_clean_eV": -3.8, "largest_move_of_a_slab_atom_Å": 0.68, "wavenumbers_cm-1": "92 142 199 209 244 275", "structure_Å": "Si1 0.00 0.00 1.99; Si2 -2.91 0.29 1.40; Al(s) -1.05 -0.69 -0.14; Al(s) 0.90 1.42 0.19; Al(s) 1.56 -1.51 0.47; Cu(s) -3.13 0.30 -1.07; Al(s) -2.16 2.40 0.16; Al(s) -5.14 1.30 0.18; Al(s) -4.14 -1.71 0.21"}}, "run_times": ["a search for a fragment's poses with the learned potential PET-MAD (90 atoms): 119 s on 16 vCPUs (Intel Xeon).", "a search for a step's saddles with the learned potential PET-MAD (90 atoms): 377 s on 16 vCPUs (AMD EPYC).", "rev-vdW-DF2 search for a saddle and its ends in our DFT code, with the learned potential PET-MAD choosing the steps (90 atoms): 983 s on 16 vCPUs (AMD EPYC).", "rev-vdW-DF2 relaxation of a slab in our DFT code (88 atoms): 45 s on 16 vCPUs (AMD EPYC).", "rev-vdW-DF2 single point on a slab in our DFT code, with a search for lower electronic states, 3 runs (88 to 90 atoms): 23 to 298 s each on 16 vCPUs (AMD EPYC, Intel Xeon).", "r²SCAN+rVV10 single point on a slab in our DFT code, with a search for lower electronic states, 2 runs (88 to 90 atoms): 96 to 116 s each on 16 vCPUs (AMD EPYC).", "optB88-vdW single point on a slab in our DFT code, with a search for lower electronic states, 2 runs (88 to 90 atoms): 29 to 37 s each on 16 vCPUs (AMD EPYC).", "RPBE single point on a slab in our DFT code, with a search for lower electronic states, 2 runs (88 to 90 atoms): 28 to 35 s each on 16 vCPUs (AMD EPYC).", "searches for saddles and their ends with a learned potential, and not DFT (90 atoms): 17 s on one shared H100.", "rev-vdW-DF2 force constants of an adsorbate by finite differences in our DFT code (90 atoms): 769 s on 16 vCPUs (Intel Xeon)."]}